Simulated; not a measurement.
{"formula": "C15H8O4", "space_group": "P-1", "property": "spin–orbit splittings at the band edges", "method": {"name": "r²SCAN with spin–orbit coupling", "program": "dft", "known_error": "In our tests on 11 semiconductors with no atom heavier than tellurium, r²SCAN's split-off energies were typically 5% under the measured ones (in Carrier and Wei, arXiv:cond-mat/0403409), while its gaps are usually too narrow, and its spin splittings have had only one test against measurement (Sakano et al., arXiv:1205.3005)."}, "notes": ["The bands, and so the gap, were made self-consistent with spin–orbit coupling, with no atom moved.", "The crystal has an inversion, which with time reversal keeps every level twofold, so no band's spins are split.", "Coordinates of k are in the reciprocal axes of the conventional cell."], "caution": "The crystal's structure or ground state is in some doubt; see the notes after the results.", "values": {"r²SCAN_gap_without_the_coupling_eV": 1.69, "r²SCAN_gap_with_the_coupling_eV": 1.69, "valence_top_at": "zone-boundary point k = (0, 0.5, 0)", "conduction_bottom_at": "zone-boundary point k = (0.5, 0, 0)", "valence_spin_splitting_meV": 0, "valence_spin_splitting_coefficient_α_eV_Å": 0, "conduction_spin_splitting_meV": 0, "conduction_spin_splitting_coefficient_α_eV_Å": 0}, "structure": {"cell": {"a": 6.743, "b": 8.01, "c": 10.67, "alpha": 86.38, "beta": 82.93, "gamma": 64.83}, "sites": [["C", "2i", 0.187, 0.36, 0.2967], ["C", "2i", 0.2145, 0.5135, 0.0918], ["C", "2i", 0.2156, 0.508, 0.2225], ["C", "2i", 0.2372, 0.6575, 0.8818], ["C", "2i", 0.2365, 0.6563, 0.0199], ["C", "2i", 0.243, 0.6482, 0.283], ["C", "2i", 0.2496, 0.8243, 0.679], ["C", "2i", 0.2548, 0.8156, 0.8096], ["C", "2i", 0.258, 0.7977, 0.0816], ["C", "2i", 0.2631, 0.7929, 0.2111], ["C", "2i", 0.2668, 0.9709, 0.6094], ["C", "2i", 0.2682, 0.9588, 0.0089], ["C", "2i", 0.2746, 0.9576, 0.8704], ["C", "2i", 0.2903, 0.11, 0.6698], ["C", "2i", 0.2928, 0.104, 0.7997], ["H", "2i", 0.1736, 0.2523, 0.2439], ["H", "2i", 0.1969, 0.4041, 0.046], ["H", "2i", 0.2326, 0.7151, 0.6331], ["H", "2i", 0.2184, 0.538, 0.4404], ["H", "2i", 0.2607, 0.978, 0.5081], ["H", "2i", 0.279, 0.9028, 0.2568], ["H", "2i", 0.3025, 0.2244, 0.615], ["H", "2i", 0.3043, 0.2144, 0.8474], ["O", "2i", 0.1794, 0.3519, 0.4129], ["O", "2i", 0.2256, 0.5313, 0.8279], ["O", "2i", 0.2472, 0.6457, 0.4072], ["O", "2i", 0.2642, 0.0904, 0.0637]], "relaxed_in": "r²SCAN+rVV10", "starting_structure": "a measured one from the Crystallography Open Database"}, "ground_state": {"method": "r²SCAN+rVV10", "program": "dft", "energy_above_hull_meV_per_atom": 247, "magnetic_order": "none"}, "notes_on_the_results": {"notes": ["Without the coupling, neither edge is a threefold level that lies clear of the other bands, so no split-off energy is given.", "The remaining notes are on the crystal's structure and ground state.", "In our tests on crystals of molecules, so narrow a gap in r²SCAN+rVV10 was typically 25 to 40% narrower than HSE06's, which may itself be too narrow."]}, "run_times": {"this_property": ["r²SCAN single point, 2 runs (54 atoms): 13 s (24 k-points) and 18 s (90 k-points) on 16 vCPUs.", "r²SCAN single point with band energies, 3 runs (54 atoms, 24 k-points): from 9 s (bands at 15 k-points) to 24 s (bands at 94 k-points) on 16 vCPUs (AMD EPYC), summing to 44 s.", "r²SCAN+SOC single point with band energies (54 atoms, 24 k-points, with a search for the band edges over many further k-points): 22 s on 16 vCPUs (AMD EPYC).", "Together these used 26 vCPU-minutes."]}}